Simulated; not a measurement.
{"formula": "EuMnO3", "space_group": "Pnma", "property": "relaxed structure and ground state", "method": {"name": "BEEF-vdW", "program": "VASP 6.6.1", "in_general": "The crystal is relaxed with density functional theory in VASP, a plane-wave PAW code, using BEEF-vdW, a nonlocal van der Waals functional that was trained on molecules, solids and surfaces, with spin. DFT starts from a learned potential's guess (PET-MAD or PET-OMat) where that lies near the starting structure, and from the starting structure too where the guess goes far. A few collinear magnetic orders are tried wherever a moment survives, and the relaxation keeps the starting symmetry unless such an order lowers it. All this is at 0 K, for perfectly ordered crystals, without zero-point energy, spin–orbit coupling or a Hubbard U. VASP gives the energies, forces and stresses, and our own optimiser moves the atoms and the cell, with the stress corrected for the finite cutoff.", "caveats": ["The ground state's runs didn't search the filling of the open d or f shell, so a state of lower energy, perhaps with a gap, may have been missed."]}, "notes": ["Eu's 4f electrons are in the valence. Functionals often place such levels poorly, and we haven't tested BEEF-vdW on them."], "caution": "Some of these results are doubtful; see the notes after them.", "structure": {"cell": {"a": 5.482, "b": 7.749, "c": 5.468}, "sites": [["Eu", "4c", 0.0311, 0.25, 0.4951], ["Mn", "4a", 0, 0, 0], ["O", "4c", 0.4906, 0.25, 0.5609], ["O", "8d", 0.2165, 0.532, 0.7168]], "relaxed_in": "BEEF-vdW", "starting_structure": "a measured one from the Crystallography Open Database", "before_relaxation": {"space_group": "Pnma", "cell": {"a": 5.866, "b": 7.448, "c": 5.34}, "sites": [["Eu", "4c", 0.0759, 0.25, 0.4841], ["Mn", "4a", 0, 0, 0], ["O", "4c", 0.47, 0.25, 0.6], ["O", "8d", 0.1746, 0.5487, 0.7065]]}}, "values": {"volume_Å3_per_atom": 11.61, "density_g_per_cm3": 7.29, "formation_energy_eV_per_atom": -2.42, "band_gap_eV": 0.0, "magnetic_order": "ferrimagnetic", "net_spin_moment_μB_per_formula_unit": 3.06, "largest_atomic_spin_moment_μB": 6.36}, "measured": ["Measured at an unlisted temperature: a = 5.866 Å, b = 7.448 Å and c = 5.340 Å (Mori et al., Materials Letters 54, 238, 2002; COD 1531803). The relaxed volume is 0.4% smaller. In the measured cell, the relaxed fractional coordinates put every atom within 0.29 Å of its measured place. One Eu atom's 8 nearest O in the measured crystal lie at a mean of 2.46 Å, and in the relaxed one the same atoms lie at a mean of 2.58 Å. Either the calculation or the measurement may be at fault, since published coordinates are often much less sure than the cell."], "notes_on_the_results": {"notes": ["Relaxed EuMnO₃: space group Pnma, 20 atoms in the primitive cell, 11.61 Å³ per atom, 7.29 g/cm³", "Neighbours: Eu has 10 O at 2.44 to 3.05 Å [2 more O at 3.20 Å]. Mn has 6 O at 1.97 Å [MnO₆ octahedron]. O1 has 2 Mn at 1.97 Å (160° apart) and 4 Eu (2 at 2.44 to 2.54 and 2 at 2.98 to 3.05 Å). O2 has 2 Mn at 1.97 Å (159° apart) and 3 Eu (1 at 2.46, 1 at 2.66 and 1 at 2.70 Å). The shortest Eu–Mn distance is 3.22 Å, Eu–Eu 3.83 Å and Mn–Mn 3.87 Å.", "DFT ends in this structure both from the starting structure and from a learned potential's guess.", "Formation energy: −2.420 eV per atom, from distorted bcc Eu (space group Cmme, antiferromagnetic in BEEF-vdW), α-Mn (space group I-43m, taken as ferrimagnetic, unlike the real metal) and O₂ molecules.", "A moment of about 6 μB marks Eu as trivalent, or nearly so. The real trivalent ion has no moment in its ground state, since its orbital moment, which is left out here, cancels its spin. Functionals also tend to put its one empty majority-spin 4f level too low, which can make a gap far too narrow.", "Magnetism: ferrimagnetic, with a net moment of 3.06 μB per formula unit (μ₀M = 0.614 T). Spins are opposed in all of the Eu–Mn pairs at 3.22 Å and in all at 3.33 Å. The pairs of Mn spins that O bridges at over 140° are Mn–O–Mn at 3.87 Å (159 to 160°). The moments within atomic spheres, whose radii are about 0.4 of each atom's shortest bond and so grow with it, are Eu 6.36, Mn −2.89, O1 −0.07, O2 −0.07 μB.", "This is the lowest state found from 29 collinear starts (13 more did not converge). On the structure relaxed from parallel spins, rougher runs with fewer k-points give the states these energies in meV per Eu or Mn atom, by the share of pairs that are opposed: this order (none of Mn–Mn at 3.88 Å, none of Eu–Eu at 3.84 Å, none at 3.91 Å and all of Eu–Mn at 3.23 Å), −9.0; none of Mn–Mn at 3.88 Å, all of Eu–Eu at 3.84 Å, all at 3.91 Å and half of Eu–Mn at 3.23 Å, −0.9; parallel, 0; all of Mn–Mn at 3.88 Å, none of Eu–Eu at 3.84 Å, none at 3.91 Å and half of Eu–Mn at 3.23 Å, +68. With each relaxed and with the full k-points, this state lies 9.7 meV per Eu or Mn atom below parallel spins. The list leaves out further states, from +1.3 up.", "Band gap (BEEF-vdW): none, so it is a metal. The density of states at the Fermi level, averaged over about 0.1 eV, is 1.33 per eV per atom. Its spin polarisation is 74%, in favour of the majority spin. It isn't a half-metal: the majority spin has a gap of 0.41 eV, but the Fermi level lies 0.07 eV below it."], "on_the_method": {"caveats": ["A moment of about 6 μB marks Eu as trivalent, or nearly so. The real trivalent ion has no moment in its ground state, since its orbital moment, which is left out here, cancels its spin. Functionals also tend to put its one empty majority-spin 4f level too low, which can make a gap far too narrow."]}}, "run_times": {"this_calculation": ["VASP, BEEF-vdW single point, 34 runs (spin-polarised): from 3.4 min (20 atoms, 24 k-points, light settings) to 2.4 h (40 atoms, 32 k-points, light settings) on 32 vCPUs, summing to 20 h.", "The learned potential PET-OMat, finite-difference Hessian to precondition DFT's relaxation, 8 runs (20 atoms): 10 to 19 s each on 4 vCPUs, summing to 1.8 min.", "VASP, BEEF-vdW relaxation, 8 runs (20 atoms, spin-polarised): from 23 min (36 k-points, 4 steps) to 88 min (200 k-points, 5 steps) on 32 vCPUs (AMD EPYC), summing to 7.7 h.", "VASP, BEEF-vdW single point, with its SCF unconverged, 26 runs (spin-polarised, light settings): from 66 min (20 atoms, 72 k-points) to 4.9 h (40 atoms, 32 k-points) on 32 vCPUs, summing to 51 h.", "VASP, check of an input that wasn't run, unfinished, 13 runs: 1 to 3 s each on 32 vCPUs, summing to 23 s.", "VASP, BEEF-vdW single point with band energies (20 atoms, 200 k-points, bands at 138 k-points, spin-polarised): 72 min on 32 vCPUs (AMD EPYC).", "Together these used 2555 vCPU-hours."]}}